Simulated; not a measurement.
{"subject": "A step of wet etching: the Ge–Ge bond of Ge(GeH₃)(SiH₃)(OH)–GeH₃, attacked in water by HF, with 3 further water molecules", "context": "The cluster is a free molecule that stands for one site of SiGe, with no lattice to hold it. The etchant is met in dilute HF. Clusters and etchants are crossed systematically, so this needn't be a workable etch, and one step's rate isn't a film's etch rate.", "cluster_smiles": "[OH][Ge:1]([SiH3])([GeH3])[GeH3:2]", "etchant_smiles": "[FH:3]", "numbered_atoms": "1 is the centre, 2 leaves it, and 3 or an atom like it attacks. Protons on N, O, S and halogens are free to move, so the names are of the starting forms.", "total_charge": 0, "method": {"search": "A learned potential (OrbMol-v2), with a correction for the solvent that we fitted to DFT, searched at random for the complexes, intermediates and saddles, with protons passing directly or by way of the other molecules. It kept only paths on which the named etchant breaks the named bond, though a water may bind the centre too, and which leave the cluster's other bonds whole. So an attack by another of the molecules, on another bond or on a capping group may be faster. Most of that search ran on a quicker network that we taught to copy the potential, which then refined the lowest. All structures are closed shells, so no path by way of radicals, or of the solid's own electrons and holes, was searched.", "structures_and_vibrations": "B3LYP-D4 in PySCF, in a C-PCM continuum of water with SMD's radii (but at least 2 Å for metals), then converged the lowest candidates, followed each saddle downhill to both its ends by relaxations in short steps, and gave the vibrations, by differences of its forces. Its basis is def2-SVP on H to F, and def2-TZVP on heavier atoms without the main groups' f functions, with diffuse functions on N, chalcogens and halogens. Every structure, vibration and energy here is from DFT or beyond. ", "energies": "Final energies are single points by PySCF, in the def2-TZVPD basis with density fitting, in SMD's continuum of water at 25 °C, with SMD18's radii for Br and I and at least 2 Å for each metal. Elements past Kr have def2's scalar-relativistic core potentials, and there is no other relativity, no spin–orbit coupling and no counterpoise correction. The second continuum is C-PCM, with 1.2 times the van der Waals radii (1.32 Å for H, and at least 2.4 Å for metals) and no surface tensions. The values in a vacuum are on the same structures. There most ions with two or more negative charges don't bind their last electrons, which only the basis holds in. CCSD(T) is a composite estimate of its basis limit in a vacuum, with ωB97M-V's solvation energy added: Hartree–Fock in quadruple zeta, MP2's correlation extrapolated from triple and quadruple zeta (both by PySCF), and Psi4's DLPNO-CCSD(T) less its local MP2 in triple zeta, with its normal cut-offs, but for a tight one on pairs and looser ones on triples. The bases are jun-cc-pV(n+d)Z for H, B to F and Al to Cl, cc-pwCVnZ for the d block, and aug-cc-pwCVnZ less its highest diffuse shell for the heavier p block, with core potentials from Cu on. The d block's outer cores and the heavier p block's d shells are correlated, and other cores are frozen. On 14 small reactions of ours, the local approximation was 0.014 eV (0.6% of their mean size) from canonical CCSD(T) on average, and at most 0.04 eV (3%), and bound every complex a little too weakly.", "charges_and_bond_orders": "Charges, Wiberg's bond orders (both in intrinsic atomic orbitals) and frontier levels are ωB97M-V's in SMD. Atoms are numbered by their lines in that point's own structure, and angles are in degrees.", "free_energies": "A free energy adds to each method's energy the zero-point and thermal terms of a rigid rotor and harmonic oscillator, with Grimme's free-rotor entropy for soft modes, at 1 mol/L. Each state is the lowest arrangement that was found for it, with no symmetry number or entropy of conformers, so values are for one bond. Changes of conformer and of hydrogen bonds, the moves of protons away from an intermediate's centre or within the reactants' and products' complexes, and a metal's uptake of water are all taken to be fast.", "barriers_and_rates": "The barrier is the largest rise in free energy along the path, from the separate reactants, their complex, or any intermediate that is reached before that rise's top. B3LYP-D4, with estimated thermal terms, judges which minima off the path are so reached. But where such a minimum seemed deep enough to raise the barrier, and its way in lay within about 30 kJ/mol of that top, ωB97M-V at 25 °C settles it for all methods. Every method's barrier is along the path that is lowest by ωB97M-V, which needn't be its own lowest. Rates are Eyring's, with no tunnelling or recrossing. The continuum is that of pure water at 25 °C at every temperature, which is a rough stand-in for a hot or concentrated bath, and its own entropy is counted in the energy. Bringing molecules together costs a gas's entropy here, so a barrier from the separate reactants probably grows too fast with temperature, by roughly 15 kJ/mol in 100 K, and these rates give no reliable activation energy."}, "known_errors": "These calculations missed their check against measurements, in every method. On 31 measured rates of molecules in water, ωB97M-V's barriers are 13 kJ/mol (17%) off on average, which is over a hundredfold in rate. It orders 49 of 53 clearly different pairs of molecules' rates rightly, but its differences are about as far off as the measured ones are large. Against 19 etch rates of Si, Ge and their compounds, each taken as one site's barrier, it's 27 kJ/mol (30%) off, and orders only 16 of 21 clear pairs rightly, so it doesn't predict selectivities. Its 22 activation energies are 30 kJ/mol (51%) too low on average. No molecule tested an oxidation, fluoride's attack on Si, or any bond of Si or Ge but Si–O, and nothing tested HfO₂, ZrO₂, a low-k film or any III–V compound but AlN. For bonds of Ge, ωB97M-V rightly makes SiGe slower than Si in TMAH, but with a barrier 40 kJ/mol (46%) too high. That of Ge in H₂O₂ is 57 (83%) too high, which wrongly makes it slower than Si there, though it really etches far faster. In our own tests, three new searches in place of the one, with an earlier and less thorough way of following them up, moved 102 barriers by 4 kJ/mol (6%) on average, 13 of them by over 10, and by at most 26. Converging and vibrating the structures again in a triple-zeta basis on every atom moved 21 smaller cases' barriers by 1.2 kJ/mol (1.4%) on average, and by at most 4. The forces leave out the grid's response. Adding it, on a finer grid, moved 34 structures' free energies by 0.3 kJ/mol on average (0.4% of a typical barrier), and by at most 3.", "separate_reactants": {"about": "The zero of every level is the cluster alone at 1 mol/L, and the etchant together with its waters at 1 mol/L, each in the continuum.", "cluster": {"centre": "Ge2", "centre's_charge": 0.42, "centre's_neighbours": [{"atoms": "Ge2–Ge5", "group": "GeH₃, which leaves", "length_ang": 2.449, "bond_order": 0.95, "charge": 0.26}, {"atoms": "Ge2–O1", "group": "OH", "length_ang": 1.852, "bond_order": 0.73, "charge": -0.89, "hydrogen_bonds_accepted": 0, "angle_from_the_leaving_atom": 108}, {"atoms": "Ge2–Si3", "group": "SiH₃", "length_ang": 2.396, "bond_order": 0.97, "charge": 0.44, "angle_from_the_leaving_atom": 114}, {"atoms": "Ge2–Ge4", "group": "GeH₃", "length_ang": 2.449, "bond_order": 0.95, "charge": 0.26, "angle_from_the_leaving_atom": 112}], "highest_filled_eV": -8.984, "lowest_empty_eV": 0.911}, "etchant_with_its_waters": {"molecules": "HF + 3 H₂O", "highest_filled_eV": -11.694}}, "mechanism": "direct: no adduct of the new group was found to lie on the path", "lowest_path_found": [{"point": "the reactants' complex", "molecules": "Ge₃SiH₁₀O + HF + 3 H₂O", "free_energy_at_25_C_kJ_per_mol": {"ωB97M-V": 18.0, "PBE0-D3(BJ)": 13.4, "r²SCAN-D4": 14.8, "LC-ωPBE-D3(BJ)": 16.0, "ωB97M-V in C-PCM": 23.7}, "energy_without_thermal_terms_by_ωB97M-V_kJ_per_mol": -37.9, "centre": "Ge2", "centre's_charge": 0.38, "centre's_neighbours": [{"atoms": "Ge2–Ge5", "group": "GeH₃, which leaves", "length_ang": 2.445, "bond_order": 0.97, "charge": 0.29}, {"atoms": "Ge2–O1", "group": "OH", "length_ang": 1.881, "bond_order": 0.67, "charge": -0.77, "hydrogen_bonds_accepted": 1, "angle_from_the_leaving_atom": 104}, {"atoms": "Ge2–Si3", "group": "SiH₃", "length_ang": 2.397, "bond_order": 0.97, "charge": 0.45, "angle_from_the_leaving_atom": 115}, {"atoms": "Ge2–Ge4", "group": "GeH₃", "length_ang": 2.448, "bond_order": 0.96, "charge": 0.27, "angle_from_the_leaving_atom": 112}]}, {"point": "saddle 1", "what": "Between the two ends of its descents, Ge2–F6 forms, Ge2–Ge5 breaks, H10 moves from O1 to O9 and H26 moves from O9 to Ge5.", "unstable_mode_per_cm": "605i", "that_mode_mostly_changes": ["O1–H10", "O9–H10"], "free_energy_at_25_C_kJ_per_mol": {"ωB97M-V": 131.5, "PBE0-D3(BJ)": 135.2, "r²SCAN-D4": 126.4, "LC-ωPBE-D3(BJ)": 147.4, "ωB97M-V in C-PCM": 141.3}, "energy_without_thermal_terms_by_ωB97M-V_kJ_per_mol": 89.7, "centre": "Ge2", "centre's_charge": 0.89, "centre's_neighbours": [{"atoms": "Ge2–Ge5", "group": "GeH₃, which leaves", "length_ang": 3.795, "bond_order": 0.04, "charge": -0.34}, {"atoms": "Ge2–O1", "group": "OH", "length_ang": 1.857, "bond_order": 0.68, "charge": -0.75, "hydrogen_bonds_accepted": 1, "angle_from_the_leaving_atom": 87}, {"atoms": "Ge2–Si3", "group": "SiH₃", "length_ang": 2.414, "bond_order": 0.93, "charge": 0.44, "angle_from_the_leaving_atom": 76}, {"atoms": "Ge2–Ge4", "group": "GeH₃", "length_ang": 2.451, "bond_order": 0.94, "charge": 0.32, "angle_from_the_leaving_atom": 75}, {"atoms": "Ge2–F6", "group": "F", "length_ang": 1.836, "bond_order": 0.56, "charge": -0.58, "hydrogen_bonds_accepted": 1, "angle_from_the_leaving_atom": 176}], "other_changing_bonds": [{"atoms": "O1–H10", "length_ang": 1.228, "bond_order": 0.4}, {"atoms": "Ge5–H26", "length_ang": 2.206, "bond_order": 0.22}, {"atoms": "O9–H10", "length_ang": 1.186, "bond_order": 0.44}, {"atoms": "O9–H26", "length_ang": 1.039, "bond_order": 0.65}]}, {"point": "the products' complex", "molecules": "Ge₂SiH₇OF + GeH₄ + 3 H₂O", "free_energy_at_25_C_kJ_per_mol": {"ωB97M-V": 4.0, "PBE0-D3(BJ)": 20.4, "r²SCAN-D4": 11.6, "LC-ωPBE-D3(BJ)": 8.7, "ωB97M-V in C-PCM": 13.5}, "energy_without_thermal_terms_by_ωB97M-V_kJ_per_mol": -42.7, "centre": "Ge2", "centre's_charge": 0.93, "centre's_neighbours": [{"atoms": "Ge2–Ge5", "group": "GeH₄, which leaves", "length_ang": 4.217, "bond_order": 0, "charge": 0.38}, {"atoms": "Ge2–O1", "group": "OH", "length_ang": 1.81, "bond_order": 0.78, "charge": -0.85, "hydrogen_bonds_accepted": 1}, {"atoms": "Ge2–Si3", "group": "SiH₃", "length_ang": 2.407, "bond_order": 0.94, "charge": 0.43}, {"atoms": "Ge2–Ge4", "group": "GeH₃", "length_ang": 2.451, "bond_order": 0.94, "charge": 0.27}, {"atoms": "Ge2–F6", "group": "F", "length_ang": 1.825, "bond_order": 0.57, "charge": -0.61, "hydrogen_bonds_accepted": 0}]}], "barrier": {"at_25_C_kJ_per_mol": {"ωB97M-V": 131.5, "PBE0-D3(BJ)": 135.2, "r²SCAN-D4": 126.4, "LC-ωPBE-D3(BJ)": 147.4, "ωB97M-V in C-PCM": 141.3}, "range_over_the_methods_kJ_per_mol": 21.0, "that_range_as_percent_of_ωB97M-V's_barrier": 16, "by_ωB97M-V_it_runs": "from the separate reactants to saddle 1", "its_parts_by_ωB97M-V_kJ_per_mol": {"energy_in_a_vacuum": 113.8, "the_continuum": -24.0, "zero_point_energy": -8.0, "thermal_enthalpy": 1.4, "minus_T_times_entropy": 48.4}, "the_same_rise_by_the_structures'_B3LYP-D4_kJ_per_mol": 137.6}, "rates": [{"celsius": 25, "barrier_by_ωB97M-V_kJ_per_mol": 131.5, "log10_of_the_rate_per_second_with_1_mol_per_L_of_etchant": {"ωB97M-V": -10.3, "PBE0-D3(BJ)": -10.9, "r²SCAN-D4": -9.4, "LC-ωPBE-D3(BJ)": -13.0, "ωB97M-V in C-PCM": -12.0}, "log10_of_the_dilute_rate_constant_from_the_separate_reactants_by_ωB97M-V_L_per_mol_s": -10.3}, {"celsius": 80, "barrier_by_ωB97M-V_kJ_per_mol": 141.1, "log10_of_the_rate_per_second_with_1_mol_per_L_of_etchant": {"ωB97M-V": -8.0, "PBE0-D3(BJ)": -8.5, "r²SCAN-D4": -7.2, "LC-ωPBE-D3(BJ)": -10.3, "ωB97M-V in C-PCM": -9.4}}], "another_path": {"mechanism": "direct: no adduct of the new group was found to lie on the path", "points": ["the reactants' complex", {"point": "held point 1", "what": "No lower saddle was found for this part, in which Ge2–F6 forms and Ge2–Ge5 breaks. In its place this is the structure relaxed with Ge2–Ge5 held apart, from which DFT falls to the bonded side when it's let go.", "force_left_on_that_bond_eV_per_ang": 0.13, "free_energy_at_25_C_kJ_per_mol": {"ωB97M-V": 136.9, "PBE0-D3(BJ)": 142.1, "r²SCAN-D4": 135.5, "LC-ωPBE-D3(BJ)": 155.8, "ωB97M-V in C-PCM": 150.9}, "energy_without_thermal_terms_by_ωB97M-V_kJ_per_mol": 86.5, "centre": "Ge2", "centre's_charge": 0.89, "centre's_neighbours": [{"atoms": "Ge2–Ge5", "group": "GeH₃, which leaves", "length_ang": 3.996, "bond_order": 0.04, "charge": -0.39}, {"atoms": "Ge2–O1", "group": "OH₂", "length_ang": 1.896, "bond_order": 0.61, "charge": -0.69, "hydrogen_bonds_accepted": 0, "angle_from_the_leaving_atom": 90}, {"atoms": "Ge2–Si3", "group": "SiH₃", "length_ang": 2.414, "bond_order": 0.94, "charge": 0.47, "angle_from_the_leaving_atom": 69}, {"atoms": "Ge2–Ge4", "group": "GeH₃", "length_ang": 2.454, "bond_order": 0.94, "charge": 0.31, "angle_from_the_leaving_atom": 78}, {"atoms": "Ge2–F6", "group": "F", "length_ang": 1.825, "bond_order": 0.58, "charge": -0.57, "hydrogen_bonds_accepted": 1, "angle_from_the_leaving_atom": 174}]}, {"point": "intermediate 1", "what": "an intermediate with the bond broken and a new group on the centre", "molecules": "Ge₂SiH₈OF⁺ + GeH₃⁻ + 3 H₂O", "free_energy_at_25_C_kJ_per_mol": {"ωB97M-V": 128.9, "PBE0-D3(BJ)": 135.7, "r²SCAN-D4": 126.2, "LC-ωPBE-D3(BJ)": 146.3, "ωB97M-V in C-PCM": 132.6}, "energy_without_thermal_terms_by_ωB97M-V_kJ_per_mol": 82.1, "centre": "Ge2", "centre's_charge": 0.89, "centre's_neighbours": [{"atoms": "Ge2–Ge5", "group": "GeH₃, which leaves", "length_ang": 4.193, "bond_order": 0, "charge": -0.29}, {"atoms": "Ge2–O1", "group": "OH₂", "length_ang": 1.885, "bond_order": 0.63, "charge": -0.69, "hydrogen_bonds_accepted": 0, "angle_from_the_leaving_atom": 45}, {"atoms": "Ge2–Si3", "group": "SiH₃", "length_ang": 2.408, "bond_order": 0.94, "charge": 0.45, "angle_from_the_leaving_atom": 67}, {"atoms": "Ge2–Ge4", "group": "GeH₃", "length_ang": 2.449, "bond_order": 0.94, "charge": 0.32, "angle_from_the_leaving_atom": 130}, {"atoms": "Ge2–F6", "group": "F", "length_ang": 1.828, "bond_order": 0.57, "charge": -0.61, "hydrogen_bonds_accepted": 0, "angle_from_the_leaving_atom": 119}]}, {"point": "saddle 2", "what": "Between the two ends of its descents, H26 moves from O1 to O9.", "unstable_mode_per_cm": "435i", "that_mode_mostly_changes": ["O1–H26", "O9–H26"], "free_energy_at_25_C_kJ_per_mol": {"ωB97M-V": 131.7, "PBE0-D3(BJ)": 135.4, "r²SCAN-D4": 125.0, "LC-ωPBE-D3(BJ)": 147.5, "ωB97M-V in C-PCM": 138.9}, "energy_without_thermal_terms_by_ωB97M-V_kJ_per_mol": 88.5, "centre": "Ge2", "centre's_charge": 0.9, "centre's_neighbours": [{"atoms": "Ge2–Ge5", "group": "GeH₃, which leaves", "length_ang": 4.289, "bond_order": 0, "charge": -0.38}, {"atoms": "Ge2–O1", "group": "OH", "length_ang": 1.854, "bond_order": 0.68, "charge": -0.75, "hydrogen_bonds_accepted": 1, "angle_from_the_leaving_atom": 47}, {"atoms": "Ge2–Si3", "group": "SiH₃", "length_ang": 2.408, "bond_order": 0.94, "charge": 0.44, "angle_from_the_leaving_atom": 67}, {"atoms": "Ge2–Ge4", "group": "GeH₃", "length_ang": 2.447, "bond_order": 0.94, "charge": 0.3, "angle_from_the_leaving_atom": 133}, {"atoms": "Ge2–F6", "group": "F", "length_ang": 1.83, "bond_order": 0.56, "charge": -0.62, "hydrogen_bonds_accepted": 0, "angle_from_the_leaving_atom": 119}], "other_changing_bonds": [{"atoms": "O1–H26", "length_ang": 1.257, "bond_order": 0.38}, {"atoms": "O9–H26", "length_ang": 1.164, "bond_order": 0.46}]}, {"point": "intermediate 2", "what": "an intermediate with the bond broken and a new group on the centre", "molecules": "Ge₂SiH₇OF + GeH₃⁻ + H₃O⁺ + 2 H₂O", "free_energy_at_25_C_kJ_per_mol": {"ωB97M-V": 130.2, "PBE0-D3(BJ)": 130.9, "r²SCAN-D4": 123.3, "LC-ωPBE-D3(BJ)": 148.9, "ωB97M-V in C-PCM": 140.2}, "energy_without_thermal_terms_by_ωB97M-V_kJ_per_mol": 80.6, "centre": "Ge2", "centre's_charge": 0.9, "centre's_neighbours": [{"atoms": "Ge2–Ge5", "group": "GeH₃, which leaves", "length_ang": 4.262, "bond_order": 0, "charge": -0.35}, {"atoms": "Ge2–O1", "group": "OH", "length_ang": 1.82, "bond_order": 0.77, "charge": -0.81, "hydrogen_bonds_accepted": 1, "angle_from_the_leaving_atom": 46}, {"atoms": "Ge2–Si3", "group": "SiH₃", "length_ang": 2.41, "bond_order": 0.94, "charge": 0.44, "angle_from_the_leaving_atom": 71}, {"atoms": "Ge2–Ge4", "group": "GeH₃", "length_ang": 2.443, "bond_order": 0.95, "charge": 0.31, "angle_from_the_leaving_atom": 152}, {"atoms": "Ge2–F6", "group": "F", "length_ang": 1.841, "bond_order": 0.55, "charge": -0.58, "hydrogen_bonds_accepted": 1, "angle_from_the_leaving_atom": 87}], "imaginary_modes_counted_as_real_per_cm": ["4i"]}, {"point": "saddle 3", "what": "Between the two ends of its descents, H20 moves from O8 to Ge5.", "unstable_mode_per_cm": "700i", "that_mode_mostly_changes": ["Ge5–H20", "O8–H20"], "free_energy_at_25_C_kJ_per_mol": {"ωB97M-V": 129.4, "PBE0-D3(BJ)": 129.3, "r²SCAN-D4": 118.7, "LC-ωPBE-D3(BJ)": 144.5, "ωB97M-V in C-PCM": 139.7}, "energy_without_thermal_terms_by_ωB97M-V_kJ_per_mol": 85.6, "note": "By ωB97M-V, with the thermal terms, it lies under a neighbouring minimum, and so is no barrier from that side.", "centre": "Ge2", "centre's_charge": 0.91, "centre's_neighbours": [{"atoms": "Ge2–Ge5", "group": "GeH₃, which leaves", "length_ang": 5.681, "bond_order": 0, "charge": -0.19}, {"atoms": "Ge2–O1", "group": "OH", "length_ang": 1.813, "bond_order": 0.78, "charge": -0.83, "hydrogen_bonds_accepted": 1, "angle_from_the_leaving_atom": 37}, {"atoms": "Ge2–Si3", "group": "SiH₃", "length_ang": 2.404, "bond_order": 0.94, "charge": 0.45, "angle_from_the_leaving_atom": 121}, {"atoms": "Ge2–Ge4", "group": "GeH₃", "length_ang": 2.448, "bond_order": 0.94, "charge": 0.3, "angle_from_the_leaving_atom": 110}, {"atoms": "Ge2–F6", "group": "F", "length_ang": 1.841, "bond_order": 0.54, "charge": -0.58, "hydrogen_bonds_accepted": 1, "angle_from_the_leaving_atom": 66}], "other_changing_bonds": [{"atoms": "Ge5–H20", "length_ang": 1.95, "bond_order": 0.44}, {"atoms": "O8–H20", "length_ang": 1.159, "bond_order": 0.47}]}, "the products' complex"], "barrier_at_25_C_kJ_per_mol": {"ωB97M-V": 136.9, "PBE0-D3(BJ)": 142.1, "r²SCAN-D4": 135.5, "LC-ωPBE-D3(BJ)": 155.8, "ωB97M-V in C-PCM": 150.9}}, "net_reaction": {"about": "That bond's reaction with the neutral reagent, between separate molecules in the continuum with no explicit water, each at 1 mol/L but for water, which is pure. Against eight measured equilibria, ωB97M-V's net reactions are 28 kJ/mol (109%) too favourable for the four in which HF replaces a borate's OH, and 6 (47%) off on average for the rest. Against the NBS tables (Wagman et al., J. Phys. Chem. Ref. Data 11, Suppl. 2, 1982), ωB97M-V in SMD hydrates a lone HF 14 kJ/mol (43%) too weakly, and a water 4 kJ/mol (16%) too strongly, which by itself makes the side with HF too high.", "smiles": "F + [OH][Ge]([SiH3])([GeH3])[GeH3] >> [GeH4] + [OH][Ge]([F])([SiH3])[GeH3]", "free_energy_at_25_C_kJ_per_mol": {"ωB97M-V": -44.2, "PBE0-D3(BJ)": -28.2, "r²SCAN-D4": -43.3, "LC-ωPBE-D3(BJ)": -37.6, "CCSD(T)": -32.7, "ωB97M-V in C-PCM": -42.3}, "energy_without_thermal_terms_by_ωB97M-V_kJ_per_mol": -34.3}, "other_saddles_or_held_points": {"about": "These are the structures' own B3LYP-D4 energies, with no thermal terms, above the reactants' complex. None is on the paths above.", "list": [{"between": ["an adduct", "a side reaction's product"], "is_a_saddle": true, "energy_kJ_per_mol": 38.9, "changing_bonds_ang": ["O–Ge 2.79", "F–H 1.34", "O–H 1.18", "O–H 1.24", "O–H 1.07"]}, {"between": ["the reactants' complex", "an adduct"], "is_a_saddle": true, "energy_kJ_per_mol": 40.0, "changing_bonds_ang": ["O–H 1.19", "Ge–O 2.80", "F–H 1.34", "O–H 1.07", "O–H 1.24"]}, {"between": ["the reactants' complex", "a side reaction's product"], "is_a_saddle": true, "energy_kJ_per_mol": 60.0, "changing_bonds_ang": ["O–Ge 1.97", "O–H 1.54", "Ge–F 2.33", "O–H 1.17", "O–H 1.03", "O–H 1.03", "O–H 1.26", "O–H 1.56"]}, {"between": ["an adduct", "a side reaction's product"], "is_a_saddle": true, "energy_kJ_per_mol": 97.2, "changing_bonds_ang": ["Ge–F 2.31", "Si–F 2.85"]}, {"between": ["the reactants' complex", "an adduct"], "is_a_saddle": true, "energy_kJ_per_mol": 110.8, "changing_bonds_ang": ["Ge–F 2.19", "F–H 2.93"]}, {"between": ["the reactants' complex", "intermediate 2"], "is_a_saddle": true, "energy_kJ_per_mol": 132.6, "changing_bonds_ang": ["Ge–Ge 3.83", "Ge–F 1.83", "O–H 1.56", "O–H 1.02"]}, {"between": ["intermediate 2", "an adduct"], "is_a_saddle": true, "energy_kJ_per_mol": 136.5, "changing_bonds_ang": ["O–H 1.18", "Ge–Ge 3.50", "O–H 1.24"]}, {"between": ["the products' complex", "intermediate 1"], "is_a_saddle": true, "energy_kJ_per_mol": 138.0, "changing_bonds_ang": ["O–H 1.23", "O–H 1.18", "O–H 1.03"]}]}, "starts_in_the_search": 9127, "series": ["Ge(OH)–GeH₃, with SiH₃ or GeH₃ on the centre, in which what changes is the number of GeH₃ groups on the centre", "Ge(GeH₃)(SiH₃)(OH)–GeH₃ with each etchant"], "structures_ang": {"the separate cluster": ["O 1.794 0.904 -0.881", "Ge 0.295 0.098 -0.149", "Si 0.774 -2.224 -0.500", "Ge 0.192 0.731 2.215", "Ge -1.657 0.904 -1.389", "H 1.744 1.869 -0.801", "H 2.038 -2.598 0.186", "H -0.338 -3.040 0.052", "H 0.911 -2.511 -1.952", "H 1.467 0.281 2.959", "H 0.060 2.263 2.347", "H -1.031 0.071 2.883", "H -1.790 2.432 -1.224", "H -2.940 0.237 -0.854", "H -1.519 0.582 -2.892"], "the reactants' complex": ["O -0.344 -1.344 -0.294", "Ge 0.363 -0.622 1.292", "Si 2.028 -2.243 1.883", "Ge 1.235 1.594 0.725", "Ge -1.557 -0.496 2.801", "F 1.058 -1.467 -2.192", "O -2.519 0.046 -0.932", "O -1.466 1.955 -2.551", "O 1.083 1.093 -3.064", "H 1.121 0.155 -2.767", "H 1.394 -3.568 2.104", "H 3.033 -2.357 0.796", "H 2.701 -1.803 3.132", "H 0.114 2.449 0.105", "H 1.740 2.280 2.010", "H 2.403 1.490 -0.276", "H -2.175 -1.893 3.009", "H -2.622 0.441 2.197", "H -1.104 0.068 4.161", "H -1.913 2.014 -3.409", "H 1.689 1.561 -2.470", "H -1.177 -0.853 -0.559", "H -2.787 0.481 -0.108", "H -2.178 0.774 -1.516", "H 0.424 -1.415 -1.320", "H -0.543 1.659 -2.760"], "saddle 1": ["O -1.233 0.042 -0.556", "Ge 0.035 0.776 0.585", "Si 1.172 -0.995 1.768", "Ge 0.851 2.803 -0.524", "Ge 2.659 -0.419 -1.882", "F -1.150 1.386 1.849", "O -2.801 -0.629 2.842", "O -2.290 -2.070 0.578", "O -0.434 -0.221 -2.816", "H -0.884 -0.086 -1.727", "H 0.266 -1.426 2.862", "H 1.428 -2.116 0.838", "H 2.430 -0.457 2.333", "H 0.227 2.849 -1.925", "H 0.375 3.994 0.326", "H 2.382 2.755 -0.590", "H 3.108 -0.122 -0.383", "H 3.827 0.416 -2.571", "H 3.365 -1.843 -1.982", "H -3.715 -0.319 2.932", "H -2.288 0.163 2.582", "H -2.573 -1.636 1.423", "H -1.660 -0.802 -0.198", "H -3.107 -2.385 0.161", "H -0.573 0.605 -3.314", "H 0.582 -0.264 -2.610"], "the products' complex": ["O -0.620 0.568 1.708", "Ge -1.241 1.461 0.261", "Si 0.455 3.066 -0.325", "Ge -2.458 -0.044 -1.243", "Ge 1.431 -0.361 -2.445", "F -2.543 2.493 1.016", "O 1.203 -2.786 1.678", "O -1.426 -2.021 1.853", "O 2.018 -0.154 1.775", "H 1.090 0.190 1.741", "H 0.549 4.061 0.772", "H 1.749 2.361 -0.488", "H 0.070 3.733 -1.591", "H -1.603 -1.295 -1.494", "H -3.779 -0.429 -0.553", "H -2.739 0.688 -2.565", "H 1.067 -1.531 -3.376", "H 2.850 0.139 -2.772", "H 0.426 0.786 -2.654", "H 1.593 -1.878 1.734", "H 1.533 -3.253 2.461", "H -1.000 -0.349 1.774", "H -1.871 -2.282 1.032", "H -0.510 -2.393 1.780", "H 1.370 -0.825 -0.982", "H 2.387 0.057 0.904"], "held point 1": ["O 0.253 1.263 -0.717", "Ge -0.391 0.415 0.852", "Si -2.798 0.416 0.667", "Ge 1.216 -1.342 1.445", "Ge -1.667 -2.673 -1.340", "F 0.014 1.823 1.939", "O -0.708 0.201 -2.792", "O 2.782 1.407 -0.665", "O 2.756 2.410 1.851", "H -0.130 0.874 -1.607", "H -3.294 1.405 1.657", "H -3.289 -0.938 0.999", "H -3.167 0.825 -0.706", "H 1.751 -1.929 0.133", "H 2.334 -0.674 2.258", "H 0.476 -2.398 2.276", "H -1.455 -3.303 0.109", "H -3.183 -3.151 -1.489", "H -1.032 -3.907 -2.132", "H 1.796 2.311 2.004", "H -1.044 -0.649 -2.372", "H -1.505 0.663 -3.101", "H 1.292 1.297 -0.764", "H 3.180 0.522 -0.646", "H 2.894 1.770 0.254", "H 2.920 3.365 1.888"], "intermediate 1": ["O 0.027 0.324 1.545", "Ge 1.614 0.131 0.546", "Si 2.063 -2.222 0.297", "Ge 1.923 2.033 -0.966", "Ge -1.773 -2.242 1.236", "F 2.726 0.526 1.942", "O -0.331 -0.367 -1.426", "O -1.872 1.900 -1.553", "O -1.470 2.319 1.070", "H -0.562 1.159 1.349", "H 1.062 -2.879 -0.569", "H 2.082 -2.822 1.652", "H 3.413 -2.308 -0.315", "H 3.352 2.549 -0.731", "H 1.751 1.539 -2.407", "H 0.890 3.112 -0.618", "H -2.023 -2.433 -0.332", "H -3.288 -2.367 1.682", "H -1.340 -3.737 1.532", "H 0.047 -0.687 -2.260", "H -1.354 1.060 -1.599", "H -0.893 -1.098 -1.103", "H -2.781 1.652 -1.781", "H -1.672 2.249 0.096", "H -0.983 3.152 1.174", "H -0.607 -0.545 1.537"], "saddle 2": ["O 0.138 0.051 1.482", "Ge 1.629 -0.034 0.384", "Si 1.944 -2.275 -0.437", "Ge 2.004 2.125 -0.705", "Ge -1.853 -2.500 0.817", "F 2.868 -0.013 1.730", "O -0.596 -0.030 -1.434", "O -1.767 2.355 -0.912", "O -1.138 2.105 1.568", "H -0.510 -0.715 1.303", "H 3.310 -2.307 -1.020", "H 0.943 -2.632 -1.465", "H 1.874 -3.198 0.721", "H 3.518 2.397 -0.654", "H 1.518 2.054 -2.159", "H 1.242 3.205 0.077", "H -2.487 -2.972 -0.567", "H -3.198 -2.623 1.661", "H -1.265 -3.924 1.216", "H -0.490 -0.386 -2.330", "H -1.403 1.487 -1.223", "H -1.074 -0.724 -0.934", "H -2.722 2.313 -1.078", "H -0.546 2.836 1.819", "H -1.430 2.280 0.602", "H -0.512 1.125 1.538"], "intermediate 2": ["O 0.521 0.659 -0.609", "Ge 1.625 -0.479 0.286", "Si 2.464 0.573 2.286", "Ge 2.856 -1.711 -1.426", "Ge -1.107 2.559 1.502", "F 0.424 -1.709 0.945", "O -1.421 -0.352 -1.906", "O -3.465 0.827 -0.863", "O -1.269 -2.737 -0.950", "H 0.076 1.312 0.027", "H 1.407 0.541 3.322", "H 2.853 1.965 1.959", "H 3.649 -0.196 2.739", "H 1.829 -2.241 -2.440", "H 3.844 -0.748 -2.101", "H 3.604 -2.871 -0.751", "H -1.131 4.143 1.695", "H -1.292 2.213 3.048", "H -2.679 2.457 1.169", "H -0.638 -2.539 -0.226", "H -2.251 0.106 -1.521", "H -0.610 0.077 -1.426", "H -3.925 1.417 -1.482", "H -3.142 1.414 -0.146", "H -0.802 -3.353 -1.537", "H -1.421 -1.327 -1.593"], "saddle 3": ["O -0.600 -0.859 0.528", "Ge 1.161 -1.043 0.918", "Si 1.353 -0.588 3.271", "Ge 2.148 -2.863 -0.388", "Ge -2.504 1.877 -2.293", "F 1.868 0.480 0.162", "O -1.158 -1.659 -1.991", "O -1.610 1.549 0.664", "O 0.675 2.858 0.869", "H -0.815 -1.173 -0.394", "H 2.790 -0.430 3.601", "H 0.770 -1.723 4.025", "H 0.611 0.664 3.553", "H 1.849 -2.590 -1.871", "H 3.663 -2.881 -0.131", "H 1.504 -4.181 0.066", "H -2.180 0.622 -3.215", "H -4.016 2.056 -2.718", "H -1.868 2.983 -3.227", "H -1.968 1.718 -0.425", "H -0.311 -1.868 -2.419", "H -1.480 -0.860 -2.452", "H -1.252 0.600 0.661", "H -0.789 2.125 0.782", "H 0.916 3.098 1.777", "H 1.242 2.090 0.647"]}, "run_times": ["search by a learned potential (OrbMol-v2) plus a model of solvation (26 atoms): 761 s on 32 vCPUs (Intel Xeon).", "convergence of saddles, with the descents to their ends, by B3LYP-D4 in C-PCM water, in PySCF, 15 runs (26 atoms): 196 to 5,962 s each on 8 vCPUs (AMD EPYC, Intel Xeon).", "relaxation of the lowest candidates by B3LYP-D4 in C-PCM water, in PySCF, 7 runs (15 to 26 atoms): 46 to 632 s each on 8 vCPUs (AMD EPYC, Intel Xeon).", "vibrations by B3LYP-D4 in C-PCM water, in PySCF, 8 runs (26 atoms): 524 to 944 s each on 32 vCPUs (AMD EPYC, Intel Xeon).", "def2-TZVPD single points in PySCF, in four functionals in SMD water, and in ωB97M-V also in C-PCM and a vacuum, 16 runs (2 to 26 atoms): 11 to 1,507 s each on 4 vCPUs (AMD EPYC, Intel Xeon).", "search by a learned potential (OrbMol-v2) plus a model of solvation, 3 runs (11 to 15 atoms): 79 to 238 s each on 16 vCPUs (AMD EPYC, Intel Xeon).", "vibrations by B3LYP-D4 in C-PCM water, in PySCF, 2 runs (12 to 15 atoms): 90 to 209 s each on 16 vCPUs (AMD EPYC, Intel Xeon).", "relaxation of the lowest candidates by B3LYP-D4 in C-PCM water, in PySCF, 4 runs (2 to 12 atoms): 12 to 178 s each on 4 vCPUs (AMD EPYC).", "vibrations by B3LYP-D4 in C-PCM water, in PySCF, 3 runs (2 to 11 atoms): 7 to 113 s each on 4 vCPUs (AMD EPYC).", "search by a learned potential (OrbMol-v2) plus a model of solvation, 2 runs (2 to 5 atoms): 11 to 15 s each on 4 vCPUs (AMD EPYC)."]}